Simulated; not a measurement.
{"formula": "RbNaSr2Br6", "space_group": "R3", "property": "effective masses", "method": {"name": "r²SCAN+rVV10 without spin–orbit coupling or phonons, as the bare bands' conductivity masses, averaged over each edge's carriers at 300 K", "program": "The DFT code and BoltzTraP2 26.3.1", "known_error": "We have no test on bands as narrow as its holes', whose masses depend strongly on the functional, and whose real carriers often hop as small polarons, while in our tests the electrons' masses of 12 semiconductors were 8% off HSE06's."}, "notes": ["A carrier's mass is the harmonic mean over directions.", "The distance to the next band is the least at one k-point, among the states within 0.1 eV of the edge.", "Coordinates of k are in the reciprocal axes of the conventional cell.", "The remaining notes are on the crystal's structure and ground state.", "The gap of a halide in r²SCAN+rVV10 is typically 25 to 35% too narrow, by our tests."], "structure": {"cell": {"a": 7.854, "c": 20.543}, "sites": [["Rb", "3a", 0, 0, 0], ["Na", "3a", 0, 0, 0.4795], ["Sr", "3a", 0, 0, 0.2787], ["Sr", "3a", 0, 0, 0.7889], ["Br", "9b", 0.0022, 0.3159, 0.8769], ["Br", "9b", 0.0241, 0.6111, 0.0461]], "relaxed_in": "r²SCAN+rVV10", "starting_structure": "a calculated one from the Alexandria database"}, "values": {"electron_mass_mₑ": 0.38, "electron_masses_by_direction_mₑ": {"in the ab plane": 0.37, "along c": 0.39}, "electron_density_of_states_mass_mₑ": 0.37, "effective_density_of_conduction_states_at_300_K_per_cm3": 5.7e+18, "conduction_bottom_at": "Γ", "distance_to_the_next_conduction_band_eV": 1.25, "hole_mass_mₑ": 7.4, "hole_masses_by_direction_mₑ": {"in the ab plane": 7.4, "along c": 7.4}, "hole_density_of_states_mass_mₑ": 14, "effective_density_of_valence_states_at_300_K_per_cm3": 1.3e+21, "valence_top_at": "near k = (0, 0, 0.57)", "distance_to_the_next_valence_band_eV": 0.0}, "ground_state": {"method": "r²SCAN+rVV10", "program": "dft", "energy_above_hull_meV_per_atom": 72, "magnetic_order": "none"}, "notes_on_the_results": {"notes": ["The valence band comes within 0.02 eV of its top at Γ too."]}, "run_times": {"this_property": ["r²SCAN+rVV10 single point with band energies, 3 runs (10 atoms, 3×3×3 k-mesh): from 6 s (bands at 1 k-point) to 9 s (bands at 30 k-points) on 4 vCPUs (AMD EPYC), summing to 22 s.", "r²SCAN+rVV10 single point with band energies, 4 runs (10 atoms, 3×3×3 k-mesh): from 7 s (bands at 103 k-points) to 41 s (bands at 320 k-points) on 16 vCPUs, summing to 91 s.", "BoltzTraP2, band interpolation and Boltzmann transport (10 atoms, 9 bands, 330 irreducible k-points): 20 s on 4 vCPUs (AMD EPYC).", "Together these used 27 vCPU-minutes."]}}